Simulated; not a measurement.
{"formula": "CuFe2S3", "space_group": "Pnma", "property": "lattice thermal conductivity", "of": {"temperature_K": 300}, "method": {"name": "the phonons' Boltzmann equation with three-phonon, four-phonon and isotope scattering but none by spins, and wave-like tunnelling between branches, on forces from r²SCAN", "program": "The DFT code, phono3py 4.13 and FourPhonon 1.3, with our own scripts for the force constants", "known_error": "In our test of r²SCAN near 300 K on 44 crystals that are bonded in three dimensions, it lay typically 13% above single crystals' measured values and 50% above polycrystals', and one in ten was off by a factor of 2. None of those was a metal or a magnet, or held hydrogen."}, "notes": ["The conductivity is a mean over directions, for the perfect lattice as it is at 0 K, whether or not that survives to this temperature.", "The force constants were fitted to the forces in 58 randomly displaced supercells, with Born charges found by perturbation theory with PBEsol+U, on the crystal as relaxed in that, with a U of 3.5 eV on Fe.", "The forces are those of the antiferromagnetic state that was calculated, at 0 K. Heat that the spins carry is left out, and so is their scattering of phonons. That scattering would lower the lattice's part, above all where the spins are disordered. In our test at 300 K, MnF₂, MnO and MnTe, and NiO and Fe₂O₃ with a U, came out at 0.7 to 1.4 times their measured conductivities, but Cr₂O₃ at 3.4 times.", "The strongest bonds set the cubic forces' share, which says little of a loosely held atom.", "The carriers' medians are weighted by the heat that each mode carries, and that of the free path needn't be the product of the other two. These medians follow whichever modes still carry the heat, so more scattering can raise them.", "Branches are counted from the lowest at each wavevector.", "The phonons' mesh has 245 wavevectors, and a listed mode's share of the heat is that of all its equivalent wavevectors together. The modes nearest Γ also stand for the longer waves that the mesh misses, so their shares, and those of the lowest frequencies, depend on the mesh.", "Tunnelling between branches is in the conductivity, and is left out of the shares of the heat and of the medians.", "An element's sites are numbered in the order in which the structure lists them.", "The heat capacity and the diffusivity too are the vibrations' alone.", "Wavevectors q are in the reciprocal axes of the conventional cell.", "The remaining notes are on the crystal's structure and ground state.", "r²SCAN's large moments can open a gap in a chalcogenide or pnictide of Fe, Co or Ni that is really a metal, as FeSe is, though a real gap may also be over twice as wide.", "r²SCAN can choose the wrong magnetic order, or give one to a crystal that really has none."], "values": {"conductivity_W_per_m_K": 6.6, "conductivity_by_axis_W_per_m_K": {"a": 6.6, "b": 6.6, "c": 6.7}, "isotopically_pure_conductivity_W_per_m_K": 6.7, "conductivity_in_100_nm_grains_W_per_m_K": 3.2, "conductivity_by_axis_within_one_100_nm_grain_W_per_m_K": {"a": 3.2, "b": 3.1, "c": 3.4}, "frequency_below_which_heat_is_carried_in_100_nm_grains_cm-1": {"50%": 51, "90%": 126}, "percent_of_heat_by_the_lowest_three_branches_in_100_nm_grains": 65, "lattice_thermal_diffusivity_mm2_per_s": 3.3, "isochoric_heat_capacity_MJ_per_m3_K": 2.02, "heat_carriers": {"median_free_path_nm": 110, "median_speed_km_per_s": 2.3, "median_lifetime_ps": 41, "percent_of_heat_capacity_that_carries_half_the_heat": 0.56}, "frequency_below_which_heat_is_carried_cm-1": {"50%": 39, "90%": 76}, "percent_of_heat_by_frequency_cm-1": {"0 to 20": 11, "20 to 40": 40, "40 to 60": 31, "60 to 80": 9, "80 to 100": 3, "100 to 120": 1, "120 to 140": 3, "over 140": 3}, "percent_of_heat_by_branch": {"1": 25, "2": 34, "3": 21, "4": 5, "5": 3, "6": 1, "7 to 72": 11}, "modes_that_carry_the_most_heat": [{"branch": 3, "at": "q = (0, 1/5, 0)", "equivalent_wavevectors": 2, "frequency_cm-1": 30, "speed_km_per_s": 4.8, "lifetime_ps": 100, "percent_of_heat": 4.0}, {"branch": 2, "at": "q = (1/7, 1/5, 1/7)", "equivalent_wavevectors": 8, "frequency_cm-1": 32, "speed_km_per_s": 2.5, "lifetime_ps": 83, "percent_of_heat": 3.6}, {"branch": 3, "at": "q = (1/7, 0, 0)", "equivalent_wavevectors": 2, "frequency_cm-1": 39, "speed_km_per_s": 4.9, "lifetime_ps": 58, "percent_of_heat": 3.3}, {"branch": 3, "at": "q = (0, 0, 1/7)", "equivalent_wavevectors": 2, "frequency_cm-1": 38, "speed_km_per_s": 4.9, "lifetime_ps": 55, "percent_of_heat": 3.1}, {"branch": 2, "at": "q = (1/7, 1/5, 0)", "equivalent_wavevectors": 4, "frequency_cm-1": 26, "speed_km_per_s": 2.7, "lifetime_ps": 110, "percent_of_heat": 3.0}, {"branch": 2, "at": "q = (0, 1/5, 1/7)", "equivalent_wavevectors": 4, "frequency_cm-1": 24, "speed_km_per_s": 2.5, "lifetime_ps": 130, "percent_of_heat": 2.9}, {"branch": 2, "at": "q = (0, 1/5, 0)", "equivalent_wavevectors": 2, "frequency_cm-1": 15, "speed_km_per_s": 2.5, "lifetime_ps": 230, "percent_of_heat": 2.5}, {"branch": 1, "at": "q = (1/7, 1/5, 1/7)", "equivalent_wavevectors": 8, "frequency_cm-1": 29, "speed_km_per_s": 2.3, "lifetime_ps": 67, "percent_of_heat": 2.5}], "heat_capacity_weighted_anharmonic_linewidth_percent_of_frequency": 2.1, "cubic_forces_at_classical_thermal_displacements_percent_of_harmonic": 22, "four_phonon_percent_of_heat_carrying_phonons_scattering": 11, "tunnelling_percent_of_conductivity": 3}, "structure": {"cell": {"a": 6.224, "b": 11.027, "c": 6.426}, "sites": [["Cu", "4c", 0.1194, 0.25, 0.0812], ["Fe", "8d", 0.1326, 0.0858, 0.5829], ["S", "4c", 0.2548, 0.25, 0.4103], ["S", "8d", 0.2357, 0.5857, 0.4104]], "relaxed_in": "r²SCAN", "starting_structure": "a measured one from the Crystallography Open Database"}, "ground_state": {"method": "r²SCAN", "program": "dft", "energy_above_hull_meV_per_atom": 0, "magnetic_order": "antiferromagnetic"}, "notes_on_the_results": {"notes": ["The conductivity would be 13% higher without four-phonon scattering, and unchanged in the relaxation-time approximation.", "Our own correction for the longest sound waves, which phono3py's mesh samples poorly, gives 17% of the conductivity.", "The grains' walls are taken to scatter every phonon. The conductivity in grains includes 0.19 W/(m K) of tunnelling, which was calculated again with the walls' scattering added to the modes' widths. The values by axis within one grain include tunnelling.", "By the fitted force constants, the lowest optical mode at Γ is 62 cm⁻¹, moving the atoms mostly along a, with 43% of its kinetic energy on Cu, 35% on S (18% on S1 and 17% on S2) and 23% on Fe; and the lowest mode of the waves that double the cell, at q = (0, 1/2, 0), is 32 cm⁻¹, moving the atoms mostly along a, with 41% of its kinetic energy on Fe, 34% on S (23% on S2 and 11% on S1) and 25% on Cu. Under 40 cm⁻¹ the fit can be off by tens of cm⁻¹, and can hide a weak instability. A mode can be low because its atoms are heavy, so these shares needn't show which atom is held most loosely.", "A separate calculation of its harmonic spectrum, by frozen waves, found no imaginary mode at its own wavevectors."]}, "run_times": {"this_property": ["Drawing of randomly displaced supercells: 2 s on 4 vCPUs (Intel Xeon).", "r²SCAN single point, 62 runs (spin-polarised): from 38 s (96 atoms, 4 k-points) to 3.8 min (120 atoms, 12 k-points) on 16 vCPUs (AMD EPYC), summing to 87 min.", "PBEsol+U single point (24 atoms, 24 k-points, spin-polarised): 35 s on 4 vCPUs (AMD EPYC).", "PBEsol+U single point, 2 runs (24 atoms, spin-polarised): 24 s (90 k-points) and 33 s (128 k-points) on 16 vCPUs (AMD EPYC).", "PBEsol+U relaxation (24 atoms, 48 k-points, spin-polarised, 5 steps): 29 s on 16 vCPUs (AMD EPYC).", "PBEsol+U single point with band energies, 3 runs (24 atoms, 90 k-points, spin-polarised): from 45 s (bands at 50 k-points) to 68 s (bands at 118 k-points) on 16 vCPUs (AMD EPYC), summing to 2.6 min.", "PBEsol+U DFPT permittivity and Born charges with their ground state (24 atoms, 75 k-points, 480-point k-mesh for the field's response in a reduced basis, spin-polarised): 16 min on 32 vCPUs (Intel Xeon).", "phono3py and FourPhonon, phonon Boltzmann transport with three-phonon scattering and randomly sampled four-phonon processes, after a fit of force constants to given forces (24 atoms, 245 three-phonon q-points): 5.3 min on 16 vCPUs (AMD EPYC).", "Together these used 34 vCPU-hours."]}}